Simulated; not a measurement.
{"formula": "CuNiF4", "space_group": "Pc", "property": "magnetic ordering temperature, exchange couplings and magnons", "method": {"name": "r²SCAN+U (U = 3 eV on Cu and 2.4 eV on Ni) fit to collinear orders' energies, with a classical Monte Carlo", "program": "The DFT code and UppASD 6.0.2", "known_error": "On oxides and fluorides with a U it was mostly too low, and came within a quarter of the measured ordering temperature for 7 of 9 in our first test but only 1 of 11 in a second, where it gave 0.1 to 2 times the measured one, and it was far too high for a ferromagnetic iodide."}, "notes": ["The couplings are from the energies of collinear orders, with the relaxed crystal held. 26 runs were made, in cells of up to 24 atoms. The k-meshes have 36 to 72 points.", "The Curie–Weiss temperature is much rougher than an ordering temperature, and can have the wrong sign where couplings compete.", "With a U the couplings and magnons may still be too strong. Classical spins order too low, which can hide that in the temperature.", "The remaining notes are on the crystal's structure and ground state.", "In our tests on five chlorides and bromides, the gap in r²SCAN with a U was up to 1.5 eV too narrow. We have tested no fluoride, whose gap may be several eV too narrow.", "r²SCAN+U can choose the wrong magnetic order, or give one to a crystal that really has none.", "Where Cu is beyond divalent, the gap and the moments can be false: r²SCAN with a U gave both to LaCuO₃, whose films are paramagnetic metals (Wang et al., arXiv:2504.07369, 2025).", "With a U, an order of the d orbitals can distort a crystal far more than it really does."], "values": {"neel_temperature_K": null}, "structure": {"cell": {"a": 5.149, "b": 4.557, "c": 5.684, "beta": 93.23}, "sites": [["Cu", "2a", 0, 0.2504, 0], ["Ni", "2a", 0.4966, 0.2475, 0.7056], ["F", "2a", 0.1726, 0.0078, 0.712], ["F", "2a", 0.3313, 0.4812, 0.9618], ["F", "2a", 0.6667, 0.0101, 0.973], ["F", "2a", 0.8268, 0.4779, 0.7596]], "relaxed_in": "r²SCAN+U (U = 3 eV on Cu and 2.4 eV on Ni)", "starting_structure": "a calculated one from the Alexandria database"}, "ground_state": {"method": "r²SCAN+U", "program": "dft", "energy_above_hull_meV_per_atom": 17, "magnetic_order": "antiferromagnetic"}, "notes_on_the_results": {"notes": ["Without a U, this fit gave KCuF₃ five times its measured temperature, so with spins on Cu none of the figures below is given as a value.", "They are fitted to E = −Σ J e·e over pairs of unit vectors, so a positive J favours parallel spins. There are 16 couplings, out to 5.1 Å, which take in those of longer bonds. Of the couplings, 9 are too small to tell from none, and taken as none. The fit misses the energies by 0.15 meV per spin, where those energies span 15 meV per spin. So large a misfit could hide weak couplings that matter, so the results are rough. The spins are Cu 1.0 and Ni 2.0 μB, by the orders' net moments.", "The chief couplings in meV, each with the first atom's number of such neighbours and how their spins lie: Cu–Ni −0.45 (1 at 3.01 Å, parallel), +0.46 (1 at 3.13 Å, parallel), −5.22 (1 at 3.57 Å, opposed), −2.02 (1 at 3.57 Å, opposed), −2.57 (1 at 3.68 Å, opposed); Ni–Ni −2.37 (2 at 3.63 Å, opposed), −2.36 (2 at 3.66 Å, opposed).", "All of one atom's couplings add up to: Cu +9.83, Ni +19.3 meV. In such a sum each counts as positive where it favours this order. In the model, parallel spins lie 15 meV per spin above this order, with the structure held.", "In the model this order is stable against every small turn, so no spiral, canting or other order lies lower.", "In a classical Monte Carlo (UppASD) it orders at 39 K, against 60 K in mean field. The Curie–Weiss temperature is −60 K for these classical spins.", "Magnons, by UppASD's linear spin-wave theory without anisotropy: their band is 21 meV wide, and long waves travel at 5.9 km/s in the fastest direction and 4.4 in the slowest.", "With the same couplings, quantum spins that all had one S would have mean-field and Curie–Weiss temperatures (S + 1)/S times as large as these classical ones. But the model's moments differ in size, and if the real spins do too, no such factor holds.", "The remaining notes are on the crystal's structure and ground state.", "The crystal's relaxation began in space group Pnc2 with 12 atoms in the primitive cell, and didn't keep that symmetry.", "Another structure of this formula, one built by analogy with a form of LiCoF₄, in space group P2_1/c, lies 16 meV per atom below the crystal."]}, "run_times": {"this_property": ["r²SCAN+U single point, 22 runs (spin-polarised): from 23 s (12 atoms, 72 k-points) to 63 s (24 atoms, 40 k-points) on 4 vCPUs (AMD EPYC), summing to 15 min.", "r²SCAN+U single point, 4 runs (24 atoms, spin-polarised): from 15 s to 20 s (both of those: 36 k-points) on 16 vCPUs (AMD EPYC), summing to 68 s.", "UppASD, classical Heisenberg Monte Carlo temperature scan with the model's ground state and spin waves (4 spins and 14 couplings per cell, supercells of some thousands of spins): 24 s on 16 vCPUs (AMD EPYC).", "Together these used 85 vCPU-minutes."]}}